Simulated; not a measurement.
{"formula": "C12H12CuN8", "space_group": "P-1", "property": "effective masses", "method": {"name": "r²SCAN+rVV10 without spin–orbit coupling or phonons, as the bare bands' conductivity masses, averaged over each edge's carriers at 300 K", "program": "The DFT code and BoltzTraP2 26.3.1"}, "notes": ["A carrier's mass is the harmonic mean over directions.", "The distance to the next band is the least at one k-point, among the states within 0.1 eV of the edge.", "A density-of-states mass is that of one band with both spins which would hold as many carriers.", "The moments are held in their order, which a real crystal may have lost at 300 K. Another order, even of nearly the same energy, can halve or double a heavy mass.", "Values are capped at 50 mₑ. A heavier mass is only rough, and the interpolation's noise can make it far too light.", "Coordinates of k are in the reciprocal axes of the conventional cell.", "The remaining notes are on the crystal's structure and ground state.", "r²SCAN makes azides too stable beside N₂. So an azide can seem stable though the real one would release energy by giving off N₂.", "Without a U, the gap in r²SCAN+rVV10 of a compound with moments on an open d shell can be several times too narrow.", "r²SCAN+rVV10 can choose the wrong magnetic order, or give one to a crystal that really has none."], "caution": "Some of these results are doubtful; see the notes after them.", "structure": {"cell": {"a": 7.659, "b": 9.039, "c": 10.804, "alpha": 112.94, "beta": 104.31, "gamma": 99.63}, "sites": [["Cu", "2i", 0.212, -0.007, 0.0931], ["C", "2i", 0.0553, 0.3074, 0.9318], ["C", "2i", 0.0577, 0.7922, 0.3558], ["C", "2i", 0.0732, 0.3653, 0.7355], ["C", "2i", 0.1319, 0.4135, 0.8819], ["C", "2i", 0.1297, 0.8909, 0.2982], ["C", "2i", 0.1432, 0.4803, 0.6782], ["C", "2i", 0.2779, 0.0526, 0.3846], ["C", "2i", 0.3482, 0.1327, 0.5336], ["C", "2i", 0.4304, 0.6215, 0.2356], ["C", "2i", 0.4328, 0.6558, 0.4775], ["C", "2i", 0.4887, 0.2594, 0.3751], ["C", "2i", 0.4936, 0.2835, 0.6053], ["N", "2i", 0.0516, 0.8544, 0.8885], ["N", "2i", 0.0748, 0.8401, 0.1558], ["N", "2i", 0.101, 0.8647, 0.7947], ["N", "2i", 0.1411, 0.8702, 0.6998], ["N", "2i", 0.3452, 0.1184, 0.3073], ["N", "2i", 0.349, 0.1745, 0.0641], ["N", "2i", 0.4418, 0.8444, 0.0643], ["N", "2i", 0.4538, 0.1597, -0.002], ["H", "2i", 0.0293, 0.523, 0.6334], ["H", "2i", 0.0945, 0.3396, 0.0445], ["H", "2i", 0.1054, 0.8341, 0.4704], ["H", "2i", 0.1935, 0.4154, 0.5915], ["H", "2i", 0.2335, 0.5351, 0.9565], ["H", "2i", 0.255, 0.5914, 0.7627], ["H", "2i", 0.29, 0.0794, 0.5942], ["H", "2i", 0.2916, 0.6356, 0.1949], ["H", "2i", 0.3174, 0.5405, 0.4267], ["H", "2i", 0.4116, 0.487, 0.2004], ["H", "2i", 0.4626, 0.6958, 0.6933], ["H", "2i", 0.4795, 0.3313, 0.8127]], "relaxed_in": "r²SCAN+rVV10", "starting_structure": "a measured one from the Crystallography Open Database"}, "values": {"electron_mass_mₑ": 16, "electron_masses_by_direction_mₑ": {"at 14° from c": 6.8, "at 16° from [111]": 27, "at 10° from [1−10]": "over 50"}, "electron_density_of_states_mass_mₑ": 9.7, "effective_density_of_conduction_states_at_300_K_per_cm3": 7.6e+20, "conduction_bottom_at": "zone-boundary point k = (0, 0.5, 0)", "distance_to_the_next_conduction_band_of_its_spin_eV": 0.0, "distance_to_the_conduction_bottom_of_the_other_spin_eV": 0.34, "hole_mass_mₑ": 12, "hole_masses_by_direction_mₑ": {"at 20° from a": 6.1, "at 10° from [101]": 14, "at 12° from the normal to the ac plane": 42}, "hole_density_of_states_mass_mₑ": 10, "effective_density_of_valence_states_at_300_K_per_cm3": 8.1e+20, "valence_top_at": "Γ", "distance_to_the_next_valence_band_of_its_spin_eV": 0.03, "distance_to_the_valence_top_of_the_other_spin_eV": 0.0}, "ground_state": {"method": "r²SCAN+rVV10", "program": "dft", "energy_above_hull_meV_per_atom": 274, "magnetic_order": "ferromagnetic", "kind_of_order_is_decided_in_this_method": false}, "notes_on_the_results": {"notes": ["Electrons, whose edge lies at the zone-boundary point k = (0, 0.5, 0): 6.84 mₑ at 14° from c, 27.4 at 16° from [111] and 560 at 10° from [1−10], with a harmonic mean of 16.3. Their density-of-states mass, that of one band with both spins which would hold as many carriers as all their valleys do, is 9.70 mₑ. At the edge's own wavevector, the next band of its spin lies 0.02 eV higher. Among the states within 0.1 eV of the edge, that vertical distance falls to zero. The other spin's edge lies about 0.34 eV higher.", "The valence band comes within 0.02 eV of its top at the zone-boundary point k = (0, 0.5, 0) too.", "HSE06 puts the conduction bottom at zone-boundary point k = (0.5, −0.5, 0.5), so the electrons' masses may differ from these.", "HSE06 puts the valence top at zone-boundary point k = (0.5, −0.5, 0.5), so the holes' masses may differ from these.", "The gap of these bands, 1.28 eV, is well under HSE06's, 2.70, but HSE06 can overstate the gaps of such compounds, so either may be the nearer.", "The remaining notes are on the crystal's structure and ground state.", "Its volume ends 7% smaller than in the measured structure from which it began. The calculation leaves out thermal and zero-point expansion.", "The magnetic order is undecided, since the lowest states are too close to rank with confidence."], "on_the_method": {"known_error": "We have no test on magnets or on crystals of molecules or on bands as narrow as its electrons' and holes', whose masses depend strongly on the functional, and whose real carriers often hop as small polarons."}}, "run_times": {"this_property": ["r²SCAN+rVV10 single point with band energies, 4 runs (66 atoms, 96 k-points, spin-polarised): from 1.9 min (bands at 50 k-points) to 8.2 min (bands at 320 k-points) on 16 vCPUs (Intel Xeon), summing to 21 min.", "BoltzTraP2, band interpolation and Boltzmann transport (66 atoms, 10 bands, 314 irreducible k-points): 5 s on 4 vCPUs (AMD EPYC).", "Together these used 5.6 vCPU-hours."]}}